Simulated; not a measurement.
{"formula": "La2MgIn", "space_group": "Fm-3m", "property": "optical response and colour of a metal", "method": {"name": "r²SCAN", "program": "dft", "known_error": "In our tests on 21 metals, its reflectance near 633 nm missed the measured one by 4 percentage points in the median, but by 19 to 28 in copper, TiN and AuAl₂, and in an earlier test by 38 in VN."}, "notes": ["The spectrum is that of independent particles, without local fields or spin–orbit coupling. The free electrons' damping isn't calculated, but taken as 0.1 eV. The transitions between bands are smeared by 0.1 eV, and their lifetimes, which would smooth peaks and dips, are left out.", "A reflectance is a flat surface's at normal incidence, and the colour is that of its mirror reflection in daylight. They and ε are means over polarisations. The film is free-standing and has that mean ε, and the sunlight is AM1.5G. The sphere is far smaller than the wavelength, and a value for a range is a mean over photon energy. The dip is the lowest clear local minimum from 390 to 750 nm, and its place is only rough.", "r²SCAN misplaces the f levels of La, so the transitions from or to them are unreliable.", "The lowest plasmon is taken as the first energy at which ε₁ rises through zero with an ε₂ under 2, or under 5 if that zero is sharp. The strongest peak of energy loss can lie far higher. Over 8 eV ε₁ often grazes zero, so the plasmon can be many eV wide, and another zero could have counted. Its energy hasn't been tested against measurement."], "values": {"unscreened_plasma_energy_of_free_electrons_eV": 2.28, "lowest_plasmon_eV": 11.05, "interband_onset_eV": null, "reflectance_percent": {"450 nm": 63, "550 nm": 55, "633 nm": 57, "650 nm": 58}, "permittivity_at_633_nm": {"ε1": -2.0, "ε2": 22}, "dip_in_reflectance": {"wavelength_nm": 540, "reflectance_percent": 55}, "interband_ε2": {"0.5 eV": 11, "0.75 eV": 50, "1 eV": 47, "1.25 eV": 34, "1.5 eV": 28, "2 eV": 22, "3 eV": 11, "5 eV": 4.7}, "plasmonic_quality_−ε1/ε2_at_633_nm": 0.09, "colour_CIELAB": {"L*": 80, "a*": 1, "b*": -5, "C*": 5}, "sunlight_absorbed_by_an_opaque_piece_percent": 41, "daylight_through_a_10_nm_film_percent": 21, "absorption_of_a_small_sphere_in_water_um2_per_um3": {"400 to 700 nm": 16, "700 to 1350 nm": 4.4}, "mean_interband_ε2_from_800_to_2500_nm": 37}, "structure": {"cell": {"a": 7.925}, "sites": [["La", "8c", 0.25, 0.25, 0.25], ["Mg", "4a", 0, 0, 0], ["In", "4b", 0.5, 0.5, 0.5]], "relaxed_in": "r²SCAN", "starting_structure": "a calculated one from the Open Quantum Materials Database"}, "ground_state": {"method": "r²SCAN", "program": "dft", "energy_above_hull_meV_per_atom": 11, "magnetic_order": "none"}, "notes_on_the_results": {"notes": ["The mean ε₁ first rises through zero at 0.31 eV, but with an ε₂ of 22 that is too damped to count as a plasmon. The lowest zero that is sharp, or has little loss, is the plasmon at 11.05 eV.", "Up to 8 eV, the mean ε₂ of the transitions between bands has local peaks of 44 at 0.8 eV and 6.1 at 6.0 eV. It is already over 1 at 0.3 eV, the lowest energy that is looked at, so no onset is given. A clear window, in which it stays under 1 just above the plasmon, is looked for only where the plasmon lies under 5 eV.", "Between 0.5 and 5 eV, a small sphere of it in water absorbs with its most prominent peak at 4.44 eV, where its cross-section for each volume is 100 μm² per μm³ and ε is −2.2 + 4.4i. The sphere's plasmon needs ε₁ near −3.5 and a small ε₂."]}, "run_times": {"this_property": ["r²SCAN single point with independent-particle optics (4 atoms, 8×8×8 k-mesh, 59 empty bands, k·p interpolation between the k-points): 89 s on 4 vCPUs (AMD EPYC)."]}}